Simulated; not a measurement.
{"formula": "Y3RuSn2", "space_group": "Pnma", "property": "Mössbauer parameters", "of": {"nucleus": "99Ru"}, "method": {"name": "r²SCAN", "program": "dft", "known_error": "In our tests its isomer shifts missed 11 measured ones by 0.06 mm/s on average, of a range of 1.9."}, "notes": ["The parameters are for atoms at rest. Velocities are for the γ ray of 89.4 keV. The coupling is eQVzz, for the excited level's tabulated quadrupole moment Q of +231 mb (Stone, IAEA, INDC(NDS)-0833, 2021).", "The isomer shift is against Ru metal, from the density at the nucleus by a straight line that is fitted to the measured shifts of 11 sites. Four of those are complex ions, which we calculated in salts of our own choice. We haven't compared this nucleus's calculated couplings with measured ones.", "Spin–orbit coupling is left out, which can move the gradients at and beside Sn. In our tests it moved some heavy elements' by next to nothing, and Bi's in Bi₂Se₃ by over half."], "structure": {"cell": {"a": 12.387, "b": 4.357, "c": 11.61}, "sites": [["Y", "4c", 0.0547, 0.25, 0.1307], ["Y", "4c", 0.2423, 0.25, 0.7888], ["Y", "4c", 0.3791, 0.25, 0.0464], ["Ru", "4c", 0.1278, 0.25, 0.3682], ["Sn", "4c", 0.0018, 0.25, 0.6906], ["Sn", "4c", 0.3118, 0.25, 0.4948]], "relaxed_in": "r²SCAN", "starting_structure": "a calculated one from the Alexandria database"}, "values": {"sites": {"Ru": {"isomer_shift_mm_per_s": -0.19, "quadrupole_coupling_mm_per_s": 1.07, "Vzz_1e21_V_per_m2": 13.8, "asymmetry": 0.34, "Vzz_axis": "at 81° to its shortest bond (to Sn)"}}}, "ground_state": {"method": "r²SCAN", "program": "dft", "energy_above_hull_meV_per_atom": 34, "magnetic_order": "none"}, "notes_on_the_results": {"notes": ["By Löwdin's projections, Ru's d orbitals hold 7.58 electrons, and dxy + dx²−y² − (dxz + dyz)/2 − dz² is −0.12, with z along the axis of Vzz. These counts move charge from anions to cations, so they compare only between sites with like neighbours, and to about 0.03 electron. A positive imbalance makes Vzz more positive, but uneven p orbitals, which aren't counted, often outweigh it."]}, "run_times": {"this_property": ["r²SCAN single point with electric field gradients, 2 runs (24 atoms): 32 s (144 k-points) and 56 s (320 k-points) on 16 vCPUs (Intel Xeon).", "r²SCAN single point (24 atoms, 144 k-points): 75 s on 16 vCPUs (Intel Xeon).", "Together these used 43 vCPU-minutes."]}}